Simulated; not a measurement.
{"formula": "KGa2VO6", "space_group": "C2/c", "property": "band gap", "method": {"name": "HSE06, without phonons or spin–orbit coupling, but for the values that name the coupling", "program": "dft"}, "notes": ["HSE06's band edges were sought on its k-mesh, at points where the ground state's bands lie at or near their edges, and where its own levels pointed to a narrower gap. So a place that symmetry doesn't fix is usually taken from those bands, and is only rough.", "Coordinates of k are in the reciprocal axes of the conventional cell."], "values": {"band_gap_eV": 4.58, "gap_type": "indirect, but nearly direct", "valence_top_at": "near k = (0.37, 0.07, −0.29)", "conduction_bottom_at": "zone-boundary point k = (0, 1, 0)", "least_direct_gap_eV": 4.61, "least_direct_gap_at": "zone-boundary point k = (0, 1, 0)", "band_gap_with_spin_orbit_eV": 4.58}, "structure": {"cell": {"a": 8.92, "b": 11.518, "c": 6.122, "beta": 113.38}, "sites": [["K", "4e", 0, 0.1039, 0.25], ["Ga", "8f", 0.1257, 0.4262, 0.1535], ["V", "4e", 0, 0.8017, 0.25], ["O", "8f", 0.0801, 0.2769, 0.0056], ["O", "8f", 0.1205, 0.4494, 0.4552], ["O", "8f", 0.1425, 0.1052, 0.7254]], "relaxed_in": "r²SCAN", "starting_structure": "a calculated one from the Alexandria database"}, "ground_state": {"method": "r²SCAN", "program": "dft", "energy_above_hull_meV_per_atom": 59, "band_gap_eV": 3.36, "magnetic_order": "none"}, "notes_on_the_results": {"notes": ["Spin–orbit coupling doesn't change the gap in r²SCAN on this structure, and so is taken not to change HSE06's."], "on_the_method": {"known_error": "In our tests on 35 oxides of early transition metals to which it gave over 4 eV, HSE06's gap was always wider than the measured one, mostly an edge of absorption, by 1.0 eV on average."}}, "run_times": {"this_property": ["HSE06 single point with band energies (20 atoms, 3×3×3 k-mesh, bands at 7 k-points): 24 s on 16 vCPUs (Intel Xeon).", "r²SCAN+SOC single point with band energies (20 atoms, 36 k-points, with a search for the band edges over many further k-points): 21 s on 16 vCPUs (Intel Xeon).", "Together these used 12 vCPU-minutes.", "Of these, the runs added for a study of the band edges with spin–orbit coupling (methods run: r²SCAN+SOC) used 5.6 vCPU-minutes.", "A calculation may also rest on runs that weren't added for it."]}}